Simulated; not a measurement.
{"formula": "Li2Ti6O13", "space_group": "C2/m", "property": "Seebeck coefficient against doping and temperature", "of": {"carriers": "electrons"}, "method": {"name": "Boltzmann equation at a constant relaxation time, on HSE06's bands with spin–orbit coupling, as our own script fitted them to its levels and r²SCAN's", "program": "The DFT code and BoltzTraP2 26.3.1", "known_error": "In our only tests with gaps over 1 eV in r²SCAN, on three oxides and TiCoSb, whose gaps reach 2.2 eV, it fell short of all 14 measured coefficients, typically by a third. Our checks add no k-points between the lines that a note describes, so a value can occasionally be off by several times what they show, above all where many bands cross near an edge, as in a supercell."}, "notes": ["Each mass is that of one parabolic band with as many electrons and the same conductivity or Seebeck coefficient.", "The values without an axis are for grains of all orientations side by side. In so low a symmetry the axes are the conductivity's principal ones, which are found anew at each doping and temperature.", "While one sign of carrier conducts, the coefficient depends on how the relaxation time changes with energy, and not on its length. The second set of values has scattering in proportion to the density of states, which in doped crystals missed measurements by more, nearly always falling short, and sometimes had the wrong sign.", "Doping only moves the Fermi level in the static crystal's bands, which is crude at 10²¹ per cm³. Phonon drag and polarons are left out, and whether the crystal can be so doped or so heated isn't calculated.", "The remaining notes are on the crystal's structure and ground state.", "In a wide-gap oxide of Ti, V, Nb, Ta, Mo or W, the gap in r²SCAN is typically 0 to 15% below the measured edge of absorption, by our tests."], "caution": "Some of these results are doubtful; see the notes after them.", "values": {"net_doping_per_cm3": [1e+18, 1e+19, 1e+20, 1e+21], "seebeck_coefficient_microvolt_per_K": {"300 K": [-786, -587, -389, -188], "600 K": [-830, -632, -433, -234], "900 K": [-862, -664, -465, -267]}, "seebeck_coefficient_with_scattering_by_density_of_states_microvolt_per_K": {"300 K": [-806, -608, -409, -212], "600 K": [-846, -647, -449, -248], "900 K": [-871, -672, -474, -274]}, "seebeck_coefficient_by_axis_microvolt_per_K": {"best conducting": {"300 K": [-784, -585, -387, -185], "600 K": [-809, -610, -411, -208], "900 K": [-897, -699, -501, -303]}, "second": {"300 K": [-795, -597, -398, -196], "600 K": [-860, -662, -463, -266], "900 K": [-823, -624, -425, -223]}, "third": {"300 K": [-741, -543, -344, -142], "600 K": [-788, -590, -391, -192], "900 K": [-861, -662, -465, -274]}}, "conductivity_over_relaxation_time_1e18_per_ohm_m_s": {"300 K": [0.0032, 0.032, 0.32, 3.0], "600 K": [0.0026, 0.026, 0.26, 2.5], "900 K": [0.0023, 0.023, 0.23, 2.2]}, "conductivity_over_relaxation_time_by_axis_1e18_per_ohm_m_s": {"best conducting": {"300 K": [0.0055, 0.055, 0.54, 5.2], "600 K": [0.0041, 0.041, 0.41, 3.9], "900 K": [0.0035, 0.035, 0.35, 3.6]}, "second": {"300 K": [0.0036, 0.036, 0.36, 3.5], "600 K": [0.0034, 0.034, 0.34, 3.4], "900 K": [0.0032, 0.032, 0.32, 3.0]}, "third": {"300 K": [0.00049, 0.0049, 0.048, 0.4], "600 K": [0.00028, 0.0028, 0.028, 0.25], "900 K": [0.00022, 0.0022, 0.022, 0.21]}}, "fermi_level_above_the_conduction_band_bottom_eV": {"300 K": [-0.19, -0.13, -0.07, 0.0], "600 K": [-0.41, -0.29, -0.18, -0.05], "900 K": [-0.65, -0.47, -0.29, -0.11]}, "conductivity_mass_in_electron_masses": {"300 K": [8.8, 8.8, 8.9, 9.3], "600 K": [11, 11, 11, 11], "900 K": [12, 12, 12, 13]}, "seebeck_mass_in_electron_masses": {"300 K": [9.6, 9.6, 9.5, 8.6], "600 K": [6.8, 6.8, 6.7, 6.4], "900 K": [5.8, 5.8, 5.8, 5.6]}, "highest_power_factor_over_relaxation_time_1e10_W_per_m_K2_s": {"300 K": 11, "600 K": 14, "900 K": 16}, "doping_at_that_power_factor_per_cm3": {"300 K": 1e+21, "600 K": 1e+21, "900 K": 1e+21}, "seebeck_coefficient_at_that_power_factor_microvolt_per_K": {"300 K": -188, "600 K": -234, "900 K": -267}, "gap_of_these_bands_eV": 4.63}, "structure": {"cell": {"a": 15.377, "b": 3.743, "c": 9.163, "beta": 99.5}, "sites": [["Li", "4i", 0.049, 0, 0.7527], ["Ti", "4i", 0.115, 0, 0.0939], ["Ti", "4i", 0.167, 0, 0.4354], ["Ti", "4i", 0.2295, 0, 0.7711], ["O", "2a", 0, 0, 0], ["O", "4i", 0.0736, 0, 0.2879], ["O", "4i", 0.1292, 0, 0.6129], ["O", "4i", 0.1584, 0, 0.9049], ["O", "4i", 0.2389, 0, 0.2432], ["O", "4i", 0.2958, 0, 0.5725], ["O", "4i", 0.3531, 0, 0.8878]], "relaxed_in": "r²SCAN", "starting_structure": "a measured one from the Crystallography Open Database"}, "ground_state": {"method": "r²SCAN", "program": "dft", "energy_above_hull_meV_per_atom": 27, "magnetic_order": "none"}, "notes_on_the_results": {"notes": ["The electrons are so heavy that they may hop rather than move in bands, which the calculation assumes.", "The bands are r²SCAN's, corrected by a fit to HSE06's own levels at 39 k-points. Near the edges the fit misses a point that is left out of it by about 3 meV, on average.", "The bands have a gap of 4.63 eV, against a gap of 3.43 eV in r²SCAN with spin–orbit coupling.", "Within 0.3 eV of their bottom, the conduction bands have minima at the zone-boundary point k = (0.5, 0.5, −0.5) (one valley), at Γ (one valley, 0.02 eV higher), at the zone-boundary point k = (1, 0, 0) (one valley, 0.12 eV higher), at the zone-boundary point k = (1, 0, −0.5) (one valley, 0.15 eV higher) and further off at other points. Here k is in the reciprocal axes of the conventional cell. Valleys with a barrier of under 15 meV between them count as one. Where two bands cross, the interpolation can make the crossing look like a valley.", "The sums count the calculated bands' states within 1.2 eV of the band edges, with BoltzTraP2's limit on the Fermi function's argument (fd._FD_XMAX) set to 60. For the second set, our script finds the mean squared velocity at each energy in bins of 0.005 meV, on up to eight randomly shifted k-meshes.", "BoltzTraP2 interpolated the bands from 1,755 k-points that symmetry leaves distinct, and misses further points near the edges by about 1 meV. The crystal's lattice planes lie up to 9.0 Å apart, so each k-point near a band edge was put on a line of 16 across the zone, at right angles to those planes. As a check, the sums were repeated with lines of half as many, and with a Fourier series that is smoother from one line to the next, each time with other random shifts. That changes the given tables of Seebeck coefficients and conductivities by 1% or less, with a coefficient's size taken as at least 86 μV/K and at most 500.", "The highest power factor is sought among the dopings of 10¹⁷ to 10²¹ per cm³ that give the coefficient the carriers' own sign, and leave the Fermi level within 0.5 eV of the gap. At 300, 600 and 900 K it is still rising at one of those limits."]}, "run_times": {"this_property": ["r²SCAN+SOC single point with band energies, 5 runs (21 atoms, 36 k-points): from 14 s (bands at 48 k-points) to 37 s (bands at 57 k-points) on 16 vCPUs, summing to 1.8 min.", "Gaussian-process model of a hybrid's correction to the bands, 3 runs: 1 to 2 s each on 4 vCPUs (AMD EPYC), summing to 5 s.", "HSE06+SOC single point with band energies, 4 runs (21 atoms, 25 k-points, light settings): from 62 s (bands at 6 k-points) to 2.5 min (bands at 9 k-points) on 32 vCPUs (Intel Xeon), summing to 6.9 min.", "r²SCAN+SOC single point with band energies, 19 runs (21 atoms, 36 k-points): from 33 s (bands at 83 k-points) to 4.6 min (bands at 84 k-points) on 16 vCPUs (Intel Xeon), summing to 30 min.", "BoltzTraP2, band interpolation and Boltzmann transport, 3 runs (21 atoms, 22 bands): from 24 s (887 irreducible k-points) to 38 s (1,755 irreducible k-points) on 4 vCPUs (AMD EPYC), summing to 97 s.", "BoltzTraP2, band interpolation and search for valleys (21 atoms, 22 bands, 172 irreducible k-points): 3 s on 4 vCPUs (AMD EPYC).", "Together these used 12 vCPU-hours."]}}